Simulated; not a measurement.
{"formula": "Zr8Co2IrCu", "space_group": "C222", "property": "surface energy and work function", "of": {"face": "(1 1 0)", "terminations": ["half a plane of Zr, with Zr2CoCu at 0.77 Å beneath it as cut", "half a plane of Zr, with Zr at 0.79 Å and Zr2CoIr at 1.59 Å beneath it as cut"]}, "method": {"name": "r²SCAN on a slab", "program": "dft"}, "notes": ["The cut leaves half of one plane on each side, and a face that ends in a whole plane can have very different values.", "The cut breaks 34.0 Zr–Zr (3.07 to 3.54 Å), 8.2 Zr–Co (2.73 to 2.79 Å), 5.1 Zr–Cu (2.77 to 2.78 Å), 3.1 Zr–Ir (2.75 to 2.79 Å), 2.1 Co–Cu (2.76 Å) and 2.1 Co–Ir (2.76 Å) bonds per nm², for the two new faces together.", "The slab's two sides differ, so its energy and stress are their means, and any pair of numbers is in the order of the terminations.", "The slab is bare and stoichiometric. A learned potential (PET-OMat) chose its cut and starting positions, from which r²SCAN relaxed it, with its middle held.", "The values leave out spin–orbit coupling.", "The remaining notes are on the crystal's structure and ground state.", "r²SCAN puts the magnetic metals Cr, Fe and Co too low in energy beside many of their compounds, so one that has been made can seem unstable, most of all where that element is among its competing phases.", "r²SCAN can give a metal moments that are too large, or that the real one lacks, and can choose the wrong order."], "caution": "Some of these results are doubtful; see the notes after them.", "values": {"mean_surface_energy_J_per_m2": null, "work_function_eV": null}, "structure": {"cell": {"a": 5.512, "b": 9.23, "c": 9.031}, "sites": [["Zr", "4k", 0.25, 0.25, 0.5778], ["Zr", "4k", 0.25, 0.25, 0.9181], ["Zr", "8l", 0.2471, 0.0839, 0.2477], ["Co", "2a", 0, 0, 0], ["Co", "2c", 0.5, 0, 0.5], ["Ir", "2b", 0, 0.5, 0], ["Cu", "2d", 0, 0, 0.5]], "relaxed_in": "r²SCAN", "starting_structure": "a calculated one, made by putting other elements into a structure from the Materials Project or the Crystallography Open Database and relaxing it with the learned potential PET-OMat", "slab": {"atoms": 72, "thickness_A": 14.2, "surface_cell": {"a": 9.03, "b": 10.75, "gamma": 90.0}}}, "ground_state": {"method": "r²SCAN", "program": "dft", "energy_above_hull_meV_per_atom": 48, "magnetic_order": "ferrimagnetic"}, "notes_on_the_results": {"notes": ["The slab, or the cell that it's set against, may not have kept the crystal's state of spins and orbitals. So its figures are unreliable, and none is given as a value."], "on_the_method": {"known_error": "None applies, since it gives no value."}}, "run_times": {"this_property": ["The learned potential PET-OMat, first guess at the structure, which DFT may not use (12 atoms): 7 s on 4 vCPUs (AMD EPYC).", "The learned potential PET-OMat, screening and relaxations of candidate slabs, 4 runs (at most 96 atoms): from 38 s (1 face) to 3.4 min (12 faces) on 16 vCPUs, summing to 5.8 min.", "r²SCAN relaxation in a fixed cell, 6 runs (spin-polarised, cell with vacuum): from 5.3 min (24 atoms, 49 k-points, 6 steps) to 55 min (72 atoms, 16 k-points, 9 steps) on 16 vCPUs (Intel Xeon), summing to 99 min.", "r²SCAN single point, 11 runs (spin-polarised): from 1.7 min (12 atoms, 968 k-points) to 28 min (72 atoms, 36 k-points, cell with vacuum) on 16 vCPUs, summing to 1.7 h.", "Together these used 55 vCPU-hours.", "These runs were for 6 cuts of its faces together."]}}